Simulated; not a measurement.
{"formula": "NbV2O6", "space_group": "P1", "property": "quasiparticle band gap", "method": {"name": "G₀W₀ from r²SCAN, without phonons or spin–orbit coupling, but for the values that name the coupling", "program": "VASP 6.6.1", "known_error": "In our tests on 16 magnetic insulators of 3d metals, G₀W₀ from r²SCAN missed the measured gap, mostly an optical one, by 0.35 eV on average and by 1.1 at worst, and was usually too narrow. Our tests of G₀W₀ on magnets broadened the response by 0.4 eV, and not by 0.1 as here, and didn't use VASP's spectral method."}, "notes": ["The d orbitals of V are filled as in the ground state, but neither r²SCAN nor G₀W₀ has a U.", "Whether the gap is direct is judged in the zone of the magnetic cell, which is twice as large as the crystal's primitive cell and folds its bands.", "VASP gives the quasiparticle levels, in the ground state's magnetic order, and our own scripts extrapolate them in k-points and basis and interpolate them between k-points.", "The remaining notes are on the crystal's structure and ground state.", "r²SCAN+U can choose the wrong magnetic order, or give one to a crystal that really has none."], "caution": "Some of these results are doubtful; see the notes after them.", "values": {"band_gap_eV": 1.13, "gap_type": "indirect, but nearly direct", "least_direct_gap_eV": 1.15, "numerical_error_eV": 0.17, "band_gap_with_spin_orbit_eV": 1.13, "band_gap_in_r²SCAN_eV": 0.66, "quasiparticle_weight_at_valence_top": 0.59, "quasiparticle_weight_at_conduction_bottom": 0.61}, "structure": {"cell": {"a": 3.711, "b": 5.093, "c": 6.162, "alpha": 67.98, "beta": 78.98, "gamma": 73.45}, "sites": [["Nb", "1a", 0, 0, 0], ["V", "1a", 0.3406, 0.2133, 0.3736], ["V", "1a", 0.9688, 0.6927, 0.5639], ["O", "1a", 0.1274, 0.277, 0.6838], ["O", "1a", 0.1777, 0.6304, 0.2644], ["O", "1a", 0.4741, 0.1386, 0.0553], ["O", "1a", 0.4928, 0.7565, 0.5475], ["O", "1a", 0.892, 0.1128, 0.3434], ["O", "1a", 0.9295, 0.7655, 0.857]], "relaxed_in": "r²SCAN+U (U = 1 eV on V)", "starting_structure": "a calculated one from the Alexandria database"}, "ground_state": {"method": "r²SCAN+U", "program": "our DFT code", "energy_above_hull_meV_per_atom": 69, "band_gap_eV": 1.1, "magnetic_order": "antiferromagnetic"}, "notes_on_the_results": {"notes": ["Other k-points, in another valley or along a flat band, lie so near an edge in energy that whether the gap is direct is too close to tell.", "By their charge within the atoms' spheres, the states at the top are 74% V d and 14% O p, and those at the bottom 72% V d. In these runs r²SCAN's own gap is 0.66 eV. The electrons' permittivity ε∞, in the RPA on r²SCAN's orbitals, is 7.8 on the finest mesh, and 7.2 on the one before. The quasiparticles' weights Z are 0.59 at the top and 0.61 at the bottom.", "Convergence: meshes of 4 and 8 k-points, with the screening and the empty bands cut off at 100 eV, put the two edge states 1.29 eV apart. Extrapolating the mesh changes that by −0.02 eV, and extrapolating the basis by −0.14 eV. These steps are numerical, and only their sum is G₀W₀'s gap. The basis's effect was found on a coarse mesh, in the chemical cell with parallel spins, with cutoffs of up to 400 eV, and carried to these states by a fit on their orbitals. The gap's numerical error is about ±0.17 eV, mostly from the basis.", "With spin–orbit coupling and the spins along c, the gap is 1.13 eV. The shifts are those of like states in PBEsol+U, at the edges' k-points and others near them in energy. They are found in a fixed potential, so any reordering of the d orbitals is left out. Self-consistent r²SCAN+U was tried first, but didn't finish, or didn't reach this state or find its like levels.", "With a weight Z as low as 0.59 the one-step correction is unreliable, which the numerical error doesn't cover.", "The main G₀W₀ runs broaden the response by 0.1 eV, on 512 frequencies, and find the self-energy by VASP's spectral method, with their GW step on an unpatched build. Those for the basis's effect, of which only the differences are used, broaden it by 0.4 eV, on 128, without that method. The numerical error has no term for either broadening, which can leave the gap too wide where the starting gap is narrow.", "The numerical error leaves out that of the integral over frequency in the basis's runs, which is least accurate for empty d levels."]}, "run_times": {"this_property": ["Our DFT code, r²SCAN+U single point with band energies (18 atoms, 240 k-points, bands at 1 k-point, spin-polarised): 30 s on 16 vCPUs (Intel Xeon)."]}}